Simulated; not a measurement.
{"film": "amorphous In–Ga oxide (In:Ga = 1:1)", "defect": "one added H", "method": "Plane-wave PAW DFT in VASP 6.6.1, with the potentials In_d, Ga_d_GW, Zn, O and H, at 450 eV, in a periodic amorphous cell of about 72 metal atoms, made self-consistent at the one k-point (¼, ¼, ¼). Each run begins with a rough one in PBEsol, which in a charged cell gives a BRMIX warning, as it starts from neutral atoms. Every run is a single point at a structure that r²SCAN relaxed in our DFT code, in a cell that a learned potential had quenched. A defect's structure is a minimum from a search about one site. It needn't be the lowest there, nor its charge the stable one. The cell has one defect for about 100 O, and a uniform background cancels any charge. Its O are matched to the perfect film's by the least movement, which also names any vacant site, and a distance from the defect is from the nearest of that site and its H. r²SCAN and LAK are meta-GGAs, and HSE06 is a screened hybrid. A quadrupole coupling, as NMR sees it, is C_Q = eQV_zz/h, where V_zz is the largest principal value in size of the electric field gradient at the nucleus, with the atoms at rest and no spin. η is that tensor's asymmetry, from 0 to 1, and near 1 the sign of C_Q means little. Q is 2.85783 for ²H, −25.58 for ¹⁷O, 772 for ¹¹⁵In, 107 for ⁷¹Ga and 122 for ⁶⁷Zn, in mb (Pyykkö, Mol. Phys. 116, 1328, 2018), the last good to 8%. The cores are frozen, so their polarisation is left out. The atoms described are any H, any hydroxyl's O, the nearest metal to any H on metal and, where electrons are trapped, the nearby metal or pair of metals whose spheres gain most s electrons in r²SCAN. Beside an H, those must also match the metals that hold the electrons in our DFT code. If that leaves no O or no metal, the most changed one is added, which is that within 4 Å whose 1s level the defect moves most, up or down. In, Ga and Zn count as bonded to O within 2.65, 2.35 and 2.5 Å, and to H within 2.45, 2.2 and 2.25, and H to O within 1.3.", "film's_making": "The film is modelled by 8 cubic, periodic and stoichiometric cells of 180 atoms, with no surface and no hydrogen of their own. A learned potential cooled each from a melt, at 10 K/ps from 1,900 to 700 K, at no pressure. r²SCAN relaxed the cells to zero pressure, though a cube keeps a shear stress of about 1 GPa, and aged them: it put a vacancy (neutral, and +2) or a proton at each O, or a hydride beside each metal atom, relaxed, undid that and relaxed again, and kept any form that was over 0.04 eV lower with no O–O or metal–metal bond. A wider search can still find lower ones. A sputtered or ALD film isn't made so, and its structure may differ.", "known_errors": "Against PySCF's r²SCAN with all electrons in 11 small molecules, the gradients at In, Ga and Zn were on average 10 to 12% too small with the usual potentials, and 2 to 4% with semicore ones, which free the next s and p shells. With either they were about 4% too small at O, and 3% too large at H. In four cells of amorphous InGaZnO₄, semicore potentials raised In's by 10%, Ga's by 9% and Zn's by 4%. No value here is corrected for that. In five defects' cells with the usual potentials, a cutoff of 600 eV or four k-points moved an element's in r²SCAN by under 1% on average. No larger cell was tried, and no second code has repeated a film.", "lab_check": "Against seven measured couplings of Zn, Ga and O in crystalline oxides and hydroxides, r²SCAN's median miss was 20%, which misses our bar of 15%, LAK's 20% and HSE06's 18%. r²SCAN's were 20 to 26% too small at three Ga, 43% at the one Zn, and up to 17% too large at three O. With semicore potentials, which we tried afterwards, its median miss was 18%. We found none at In or H, or in a film.", "series": "Quadrupole couplings: added H atoms in amorphous In–Ga oxide (In:Ga = 1:1)", "cell": {"name": "cell 1, site 124", "atoms_with_no_defect": "In36 Ga36 O108", "side_Å": 13.14, "film's_density_g/cm³": 6.02}, "charge": "+1", "hydrogen_is": "a hydroxyl", "atoms_within_4_Å_of_the_defect_or_described_below,_by_their_numbers_in_this_cell,_xyz_in_Å": "H 180: 0.00 0.00 0.00; O 165: -0.77 -0.08 -0.65; O 128: 1.05 0.39 1.14; Ga 67: -1.67 -1.81 -0.63; O 132: 0.20 -2.24 -1.39; In 16: -0.49 0.83 2.56; Ga 70: 1.57 2.14 0.66; O 124: 2.00 0.56 -1.79; In 20: -2.43 1.18 -0.49; Ga 51: 0.90 -0.85 -2.48; O 166: 0.92 -2.72 1.52; O 119: -3.19 -0.75 0.18; O 159: -2.23 1.87 1.59; In 17: 2.20 -1.14 2.34; O 131: 0.41 2.82 2.00; Ga 48: 1.12 -3.38 -0.21; O 151: -1.95 -0.54 2.98; O 148: 1.34 3.28 -0.82; O 154: -0.18 0.03 -3.67; O 77: -1.82 3.22 -0.84; O 110: -2.07 -3.19 0.64; O 162: 0.55 -0.82 3.79; In 29: 3.91 0.24 -0.69; O 158: 3.39 2.03 0.51", "nuclei": [{"nucleus": "²H of atom 180", "is": "a hydroxyl's H", "neighbours_(and_how_many_O_each_metal_has)": "nearest O at 1.008 and 1.60 Å; its O has Ga at 1.96 Å (5 O), In at 2.09 Å (6 O)", "C_Q_MHz": {"r²SCAN": 0.173, "LAK": 0.17, "HSE06": 0.173}, "η": {"r²SCAN": 0.06, "LAK": 0.06, "HSE06": 0.06}}, {"nucleus": "¹⁷O of atom 165", "is": "a hydroxyl's O", "neighbours_(and_how_many_O_each_metal_has)": "Ga at 1.96 Å (5 O), In at 2.09 Å (6 O); H at 1.008 Å", "from_the_defect_Å": 1.01, "in_the_perfect_film": "Ga at 1.88 Å (5 O), In at 2.05 Å (6 O), In at 2.32 Å (7 O)", "moved_from_there_Å": 0.63, "in_the_perfect_film_in_r²SCAN": {"C_Q_MHz": 4.77, "η": 0.33}, "C_Q_MHz": {"r²SCAN": -4.6, "LAK": -4.77, "HSE06": -4.66}, "η": {"r²SCAN": 0.97, "LAK": 0.9, "HSE06": 0.98}}, {"nucleus": "⁷¹Ga of atom 67", "is": "the most changed metal within 4 Å", "neighbours": "O at 1.89, 1.92, 1.96, 2.03 and 2.06 Å; nearest metal In at 3.09 Å", "from_the_defect_Å": 2.54, "in_the_perfect_film": "O at 1.88, 1.93, 1.93, 2.08 and 2.09 Å; nearest metal In at 2.96 Å", "moved_from_there_Å": 0.17, "in_the_perfect_film_in_r²SCAN": {"C_Q_MHz": -19.2, "η": 0.23}, "C_Q_MHz": {"r²SCAN": -8.8, "LAK": -8.6, "HSE06": -9.0}, "η": {"r²SCAN": 0.46, "LAK": 0.52, "HSE06": 0.49}}], "other_atoms_within_4_Å": {"columns": "the atom (and its neighbours), its distance from the defect in Å, C_Q in MHz in the perfect film in r²SCAN, the same here in r²SCAN, LAK and HSE06, and η here in r²SCAN", "rows": ["O 128 (In2Ga) 1.60 5.58 2.96 2.76 3.14 0.89", "O 132 (Ga3) 2.64 6.27 5.93 5.65 6.10 0.31", "In 16 (6 O, was 7 O) 2.73 -318 -183 -180 -193 0.33", "Ga 70 (4 O) 2.74 35.3 30.5 30.3 31.3 0.27", "O 124 (InGa2) 2.74 5.86 6.15 5.85 6.33 0.37", "In 20 (6 O) 2.74 -251 -139 -137 -146 0.36", "Ga 51 (4 O) 2.77 -10.0 -11.1 -11.2 -11.6 0.73", "O 166 (InGa2) 3.25 5.97 6.02 5.62 6.25 0.52", "O 119 (In2Ga2) 3.29 -2.63 -2.27 -2.17 2.31 0.95", "O 159 (In4) 3.32 1.78 1.74 1.61 1.83 0.45", "In 17 (6 O) 3.41 -63 72 72 76 0.39", "O 131 (In3Ga) 3.48 -3.19 -3.03 -2.93 -3.10 0.93", "Ga 48 (4 O) 3.57 14.6 15.5 15.5 16.0 0.57", "O 151 (InGa2) 3.60 5.73 5.39 4.96 5.66 0.54", "O 148 (In2Ga, was In2Ga2) 3.63 -2.71 -3.33 -3.24 -3.39 0.46", "O 154 (In2Ga) 3.67 5.64 5.53 5.19 5.75 0.54", "O 77 (In4) 3.79 2.48 2.60 2.29 2.88 0.92", "O 110 (Ga3) 3.86 6.69 6.61 6.27 6.79 0.38", "O 162 (In3Ga) 3.92 -3.78 -3.75 -3.58 -3.86 0.33", "In 29 (6 O) 3.98 126 200 198 211 0.20", "O 158 (InGa2, was In2Ga2) 3.99 4.01 5.19 4.85 5.40 0.23"]}, "run_times": ["r²SCAN ground state, with core levels and field gradients, in VASP, 2 runs (180 to 181 atoms): 801 to 832 s each on 16 vCPUs (AMD EPYC).", "LAK ground state, with core levels and field gradients, in VASP (181 atoms): 921 s on 16 vCPUs (AMD EPYC).", "HSE06 ground state, with core levels and field gradients, in VASP (181 atoms): 2,271 s on 16 vCPUs (AMD EPYC)."]}